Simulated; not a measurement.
{"formula": "Zr3Ir", "space_group": "I-42m", "property": "plasma frequency and Fermi velocity", "method": {"name": "r²SCAN", "program": "The DFT code and BoltzTraP2 26.3.1", "known_error": "In our tests on 28 metals, its plasma frequencies missed the measured ones by 13% in the median and were mostly too high, most of all in the magnets Fe and FeSn, at 1.7 and 2.6 times the measured."}, "notes": ["BoltzTraP2 interpolated the bands from 430 irreducible k-points. The sums over the Fermi surface are at 300 K, without spin–orbit coupling. The plasma frequency is Drude's, unscreened. All electrons are taken to have one mean free path λ, which isn't calculated. Correlations that make electrons heavier are left out.", "These are the figures of the magnetic order that is given, and can change much with that order."], "caution": "The crystal's structure or ground state is in some doubt; see the notes after the results.", "values": {"plasma_frequency_eV": 2.03, "rms_fermi_velocity_1e5_m_per_s": 1.83, "resistivity_times_mean_free_path_1e-16_ohm_m2": 23.6, "lowest_plasma_frequency_eV": 1.93, "highest_plasma_frequency_eV": 2.2, "resistivity_times_mean_free_path_along_best_axis_1e-16_ohm_m2": 19.8, "resistivity_times_mean_free_path_along_worst_axis_1e-16_ohm_m2": 26.0, "spin_polarisation_of_current_percent": -3}, "structure": {"cell": {"a": 10.765, "c": 5.739}, "sites": [["Zr", "8f", 0.354, 0, 0], ["Zr", "8i", 0.096, 0.096, 0.2388], ["Zr", "8i", 0.2053, 0.2053, 0.7446], ["Ir", "8g", 0.2922, 0, 0.5]], "relaxed_in": "r²SCAN", "starting_structure": "a measured one from the Crystallography Open Database"}, "ground_state": {"method": "r²SCAN", "program": "dft", "energy_above_hull_meV_per_atom": 1, "magnetic_order": "ferromagnetic"}, "notes_on_the_results": {"notes": ["The plasma frequency is 1.93 eV in the ab plane and 2.20 along c, with a root mean square of 2.03.", "The resistivity times λ is 26.0 × 10⁻¹⁶ Ω m² in the ab plane and 19.8 along c, with a harmonic mean of 23.6.", "The mean plasma frequency is 1.41 eV for the majority spin and 1.46 eV for the minority spin, which add in squares. In these sums the two spins have 0.53 and 0.45 states per eV and atom, with root-mean-square velocities of 1.73 and 1.94 × 10⁵ m/s. With one relaxation time, the current's spin polarisation is 3%, in favour of the minority spin.", "The remaining notes are on the crystal's structure and ground state.", "Learned potentials relaxed some other structures of this formula and put them higher, and DFT didn't calculate them, so one may still be lower.", "DFT often gives a metal weak moments that the real one lacks, so this one's may not be real."]}, "run_times": {"this_property": ["r²SCAN single point with band energies, 7 runs (16 atoms, 320 k-points, spin-polarised): from 52 s (bands at 36 k-points) to 2.9 min (bands at 430 k-points) on 16 vCPUs (AMD EPYC), summing to 15 min.", "BoltzTraP2, band interpolation and Boltzmann transport, 4 runs (16 atoms, 24 bands): from 6 s (36 irreducible k-points) to 8 s (430 irreducible k-points) on 4 vCPUs (AMD EPYC), summing to 27 s.", "Together these used 3.9 vCPU-hours."]}}